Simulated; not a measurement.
{"formula": "NaAmO2", "space_group": "I4_1/amd", "property": "Bader charges", "method": {"name": "r²SCAN, with Bader's analysis of the density", "program": "our DFT code", "known_error": "In our tests on over 100 crystals, our DFT code's and VASP's mean charges of an element differed by 0.01 e in the median, and by about 0.3 e at most, in perchlorates, where our DFT code's match a calculation with all the electrons."}, "notes": ["A Bader charge is not an oxidation state: in a salt it's usually smaller, and in an alloy it also counts how the atoms share the space.", "Our own script averages the atoms' charges, and gives any maximum of the density on a bond between two like atoms of a non-metal or metalloid to those atoms.", "Electrons between the atoms, as in an electride, count as an atom's unless the density has a maximum there.", "The values leave out spin–orbit coupling.", "The remaining notes are on the crystal's structure and ground state.", "Nearly all the compounds of Am from which the hull is built are copies of like elements' compounds, so a missing competing phase is likelier than usual.", "A partly filled 5f shell has several states in r²SCAN, and a calculation can end in one that is up to 0.1 eV per atom above the lowest, with another gap and another ranking of the magnetic orders. In our tests against measurement, r²SCAN bound trivalent americium too weakly, by about 0.8 eV for each Am atom, and tetravalent by 0.4. So it can make americium divalent where it really isn't.", "The ground state's moments on americium are the spins alone, without the orbital moments that spin–orbit coupling brings. In trivalent americium, the usual kind, the orbital moment cancels the spin, so americium may really have no moment.", "r²SCAN can give a metal moments that are too large, or that the real one lacks, and can choose the wrong order."], "caution": "The crystal's structure or ground state is in some doubt; see the notes after the results.", "structure": {"origin_choice": 2, "cell": {"a": 4.725, "c": 10.575}, "sites": [["Na", "4a", 0, 0.75, 0.125], ["Am", "4b", 0, 0.25, 0.375], ["O", "8e", 0, 0.25, 0.1533]], "relaxed_in": "r²SCAN", "starting_structure": "a guess, made by putting other elements into another crystal's structure, with its cell estimated from like compounds, by learned potentials and a fit to DFT's volumes"}, "values": {"mean_charges_e": {"Na": 0.86, "Am": 1.92, "O": -1.39}, "mean_basin_volumes_Å3": {"Na": 8.5, "Am": 18.4, "O": 16.1}}, "ground_state": {"method": "r²SCAN", "program": "our DFT code", "energy_above_hull_meV_per_atom": 0, "magnetic_order": "ferromagnetic"}, "notes_on_the_results": {"notes": ["The remaining notes are on the crystal's structure and ground state.", "r²SCAN puts the filled 5f levels of americium too high and the empty ones too low, which can close a gap, and then makes its magnetic order unreliable. Such salts are usually insulators, so the real crystal may well have a gap.", "Spin–orbit coupling takes the ground state's density of states at the Fermi level from 0.39 to 0.58 per eV per atom. So large a change may come from a sharp peak, and is then unreliable."]}, "run_times": {"this_property": ["Our DFT code, r²SCAN single point with Bader charges (8 atoms, 864 k-points, spin-polarised): 67 s on 4 vCPUs (Intel Xeon)."]}}